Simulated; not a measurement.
{"formula": "Li6Ni2O7", "space_group": "P-1", "property": "magnetic ground state among collinear orders", "method": {"name": "r²SCAN+U (U = 2.4 eV on Ni)", "program": "dft", "known_error": "On oxides and halides with a U in our tests, it told rightly whether a magnet has a net moment or is an antiferromagnet in 158 of 184, missed measured ordered moments by 0.3 μB on average, and gave an order to 10 of 11 that really have none. Its competing phases and elements may have used any of our builds. Put on one zero, their energies agreed within 0.13 meV per atom in nine of ten, but about one magnetic run in fifty ended in another state."}, "notes": ["In a compound of low-spin Fe, Co or Ni without moments, the gap in r²SCAN+U can be too wide as well as too narrow."], "values": {"magnetic_order": "none", "kind_of_order_is_decided_in_this_method": true, "net_moment_μB_per_formula_unit": 0.0}, "structure": {"cell": {"a": 4.831, "b": 4.911, "c": 5.625, "alpha": 87.87, "beta": 73.49, "gamma": 78.82}, "sites": [["Li", "2i", 0.2711, 0.58, 0.4413], ["Li", "2i", 0.2695, 0.1329, 0.1693], ["Li", "2i", 0.2804, 0.1345, 0.7026], ["Ni", "2i", 0.2465, 0.6292, 0.9352], ["O", "1a", 0, 0, 0], ["O", "2i", 0.0043, 0.5072, 0.7732], ["O", "2i", 0.4644, 0.7618, 0.6446], ["O", "2i", 0.4879, 0.7121, 0.1172]], "relaxed_in": "r²SCAN+U (U = 2.4 eV on Ni)", "starting_structure": "a calculated one from the Open Quantum Materials Database"}, "ground_state": {"method": "r²SCAN+U", "program": "dft", "energy_above_hull_meV_per_atom": 60}, "notes_on_the_results": {"notes": ["No lower state came from starting with parallel spins."]}}